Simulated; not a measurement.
{"formula": "BaGaH4I", "space_group": "C2/m", "property": "orbital make-up of the electronic states", "method": {"name": "r²SCAN, with Löwdin's projections of the states", "program": "our DFT code", "known_error": "In our tests on 61 crystals, our DFT code and VASP agreed within 0.05 eV on a centre and 1 point on a share nine times in ten, but another choice of orbitals often changes a share by 10 to 60% of itself, and typically moves a centre by 0.1 eV, or by 0.3 for an early metal's d and 0.7 for a metal's p."}, "notes": ["Our DFT code projects the states on free atoms' orbitals, made orthogonal by Löwdin's method, and our own script averages over energy, so counts and shares are approximate.", "A shell's centre is the mean energy of the middle 80% of its filled states, over all its element's atoms, and its marks are the means around their 10% and 90% points. Its count includes its share of the bonds, so a formally empty shell has one too.", "Energies are from the valence-band top, and states are counted down to −12 eV, or −17 for Ba 5p, Ga 4s, Ga 4p and I 5p. A shell may have gaps between its marks, so its centre is a mean and needn't be a level. Weight in a distant band can pull a mark far out, and the centre too.", "The shares of the highest filled and the lowest empty state are means over any states that are degenerate with them. Those within 0.3 eV can differ, since a flatter band nearby can outweigh that state.", "The rest of the states lies in shells that aren't named, such as most elements' outer s, or in no orbital, as between the atoms. Most metals' empty p shells aren't projected on, so their neighbours' counts and shares take in part of that weight.", "The empty d shell of Ba is projected on for the shares, and not for the counts.", "The d shell of Ba is wide enough to take in part of the neighbours' states, so its weight in the filled states can be too high.", "These states are calculated without spin–orbit coupling, which would split Ba 5p and I 5p.", "The remaining notes are on the crystal's structure and ground state.", "The gap in r²SCAN is typically 20 to 30% too narrow, by our tests."], "values": {"filled_shells": {"Ba 5p": {"electrons_per_atom": 6.0, "centre_eV": -12.1, "lower_mark_eV": -12.3, "upper_mark_eV": -11.6}, "Ga 4s": {"electrons_per_atom": 0.9, "centre_eV": -6.29, "lower_mark_eV": -6.6, "upper_mark_eV": -5.3}, "Ga 4p": {"electrons_per_atom": 2.0, "centre_eV": -2.05, "lower_mark_eV": null, "upper_mark_eV": -1.1}, "H 1s": {"electrons_per_atom": 1.2, "centre_eV": -2.49, "lower_mark_eV": -6.3, "upper_mark_eV": -0.8}, "I 5p": {"electrons_per_atom": 5.7, "centre_eV": -0.82, "lower_mark_eV": -1.7, "upper_mark_eV": -0.2}}, "shares_within_0.3_eV_of_the_valence_band_top_percent": {"I 5p": 79, "H 1s": 13, "Ba 5d": 3, "Ga 4p": 2, "the rest": 2}, "shares_within_0.3_eV_of_the_conduction_band_bottom_percent": {"Ba 5d": 80, "Ga 4p": 14, "I 5p": 3, "the rest": 3}, "shares_of_the_highest_filled_state_percent": {"I 5p": 78, "H 1s": 16, "Ga 4p": 2, "Ba 5d": 2, "Ga 4s": 1, "the rest": 3}, "shares_of_the_lowest_empty_state_percent": {"Ba 5d": 82, "Ga 4p": 15, "I 5p": 1, "the rest": 2}}, "structure": {"cell": {"a": 12.929, "b": 6.524, "c": 6.701, "beta": 91.72}, "sites": [["Ba", "4i", 0.2299, 0, 0.2298], ["Ga", "4i", 0.0871, 0, 0.7714], ["H", "4i", 0.0322, 0, 0.1962], ["H", "4i", 0.1147, 0, 0.5457], ["H", "8j", 0.1403, 0.1914, 0.8866], ["I", "4i", 0.3714, 0, 0.6931]], "relaxed_in": "r²SCAN", "starting_structure": "a calculated one from the Alexandria database"}, "ground_state": {"method": "r²SCAN", "program": "our DFT code", "energy_above_hull_meV_per_atom": 30, "magnetic_order": "none"}, "notes_on_the_results": {"notes": ["Part of Ga 4p lies far down, among the s bands, which pull its lower mark down to −3.7 eV, so that isn't given as a value.", "The highest energy at which Ba 5p holds most of the states is −11.95 eV, and the next band begins 0.85 eV above that."]}, "run_times": {"this_property": ["Our DFT code, r²SCAN single point with density of states, 2 runs (14 atoms, 100 k-points, 900-point k-mesh for the density of states): 34 to 35 s each on 16 vCPUs (Intel Xeon).", "Of these, the runs added for the analysis of the shells (methods run: r²SCAN) used 9.3 vCPU-minutes.", "Of these, the runs added for the analysis of the band edges (methods run: r²SCAN) used 9.1 vCPU-minutes.", "A calculation may also rest on runs that weren't added for it."]}}